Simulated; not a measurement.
{"title": "AsH₃(g) → AsH₂* + H*, at two atoms of one trimer (bare As and bare As) on InAs(111)B-2×2", "sort": "dissociative adsorption", "process": "epitaxy on InAs from the vapour, or its doping, pretreatment or contamination", "equation": "AsH₃(g) → AsH₂* + H*", "surface": "InAs(111)B-2×2: one As trimer and one rest atom in each 2×2 unit. It is clean. The site is two atoms of one trimer (As and As), which are bare. In the equation, * marks a group on the surface.", "molecules": ["arsine"], "series": [{"series": "dissociative adsorption, as the crystal changes (reaction: AsH₃(g) → AsH₂* + H*; face: (111)B-2×2; cover of the other sites: none; at two atoms of one trimer (bare As and bare As))", "what_changes": "the crystal", "here": "InAs"}, {"series": "dissociative adsorption, as the face changes (reaction: AsH₃(g) → AsH₂* + H*; crystal: InAs; cover of the other sites: none)", "what_changes": "the face", "here": "(111)B-2×2, at two atoms of one trimer (bare As and bare As)"}, {"series": "dissociative adsorption, as the reaction changes (crystal: InAs; face: (111)B-2×2; cover of the other sites: none; at two atoms of one trimer (bare As and bare As))", "what_changes": "the reaction", "here": "AsH₃(g) → AsH₂* + H*"}], "method": {"slab": "The slab has 6 atomic layers, and was built at the bulk's r²SCAN+rVV10 lattice constants. Its lowest two layers are held, as is the underside's ending of H on three dangling bonds in four and AsH₃ on the fourth. The top's reconstruction and cover were chosen, and weren't tested against others. For this record DFT relaxed all but the 45 held atoms of the slab's 102 (In₃₆As₄₈H₁₈), in a periodic cell of 14.90 by 14.90 Å at 60° (1.92 nm²) that is 30 Å high.", "dft": "Plane-wave PAW DFT in our DFT code, with a cutoff of 510 eV (around which the plane waves fade out), a 2×2 mesh of k-points shifted from Γ by 0.5 and 0.5 of a step, Gaussian smearing of 0.02 eV and a dipole correction. Each gas is one molecule in a box, at the same cutoff. Structures were converged on r²SCAN+rVV10's own forces, to 0.03 eV/Å unless a doubt says otherwise, by our optimiser, in which a learned potential only chooses the next point. Each energy is then a single point with a search for lower electronic states, magnetic ones included. The values in HSE06-D3(BJ), rev-vdW-DF2 and RPBE are such single points on r²SCAN+rVV10's structures, and not those methods' own minima or saddles. RPBE has no dispersion term, so can put a state that dispersion binds, as it does a large adsorbed molecule, far too high.", "search": "Paths were searched with the potential PET-MAD (PET-MAD-S 1.6, learned from r²SCAN without spin), with D3(BJ) added. From 2 choices of reacting atoms it relaxed 124 poses with the bonds half made, tried to climb from 21 of them to saddles, and drove the bonds from 10 other starts, and found 12 paths, repeats included. 4 of the lowest paths were then tried in DFT. The record gives one that runs downhill from the gas if there is one, and otherwise the lowest, preferring those without side reactions. Each saddle has a negative curvature in DFT, and was followed down on both sides. A lower path, or another reaction altogether, may exist. Any barrier between the gas and the path's start wasn't searched for in DFT.", "zero_point_terms": "They are harmonic, from the vibrations of 9 atoms at and around the reacting bonds, with all the others held. Each is for r²SCAN+rVV10's own states, and needn't suit a method whose value is between others.", "warnings": "The optimiser's points go through the program's interface for dynamics, which can warn of a trajectory's energy whenever the search jumps to an unrelated structure. A real change of electronic state at a given structure shows against its single point, and is then listed as a doubt."}, "known_errors": ["This sort of step missed our check against measurements. Against 3 measured activation energies of hydrides' and HCl's sticking on Si(001) and Ge(001), with zero-point terms added and the lowest of our mechanisms for each, r²SCAN+rVV10 was off by 0.33 eV on average (98% of their mean size), and too low in each. On the same structures the error was 0.26 eV (77%) in HSE06-D3(BJ), 0.21 eV (62%) in rev-vdW-DF2, 0.19 eV (57%) in RPBE. An apparent activation energy of sticking is only a rough measure of the saddle's energy from the gas.", "In 94 random steps of this kind, a second search with two to four times the tries found a path more than 0.1 eV lower, or one with no barrier, in 6, where barriers averaged 1.0 eV. Six slower ones hadn't ended, and neither search can find a mechanism that wasn't among its routes.", "On our structures, mostly of non-metals, VASP's single points repeated 133 of r²SCAN+rVV10's barriers to 0.008 eV on average (1% of their mean size), and 159 reaction energies to 0.012 eV (1%). A finer k-mesh moved such values by under 0.01 eV on average (under 1%), and by 0.17 eV at most.", "Energies are electronic ones, extrapolated to no smearing, with no zero-point, thermal or entropy terms and no spin–orbit coupling. They hold for this slab and coverage, and the slab's size wasn't varied for this case."], "doubts": ["Some of these results are doubtful; see the notes after them."], "reacting_bonds": {"site_and_mechanism": "AsH₂ goes to a surface As atom and H to the other", "bonds_to_form": ["As103–As97", "H104–As98"], "bonds_to_break": ["As103–H104"], "bonds_free_to_break_or_stay": ["As97–As98"]}, "outcome": "One saddle was found on the path.", "values": [{"quantity": "barrier", "definition": "The energy of the saddle less that of the adsorbed complex. The path itself starts 0.17 eV above the latter, and no barrier between those two was calculated.", "eV": {"r²SCAN+rVV10": 1.89, "HSE06-D3(BJ)": 2.01, "rev-vdW-DF2": 1.74, "RPBE": 1.6}, "agreement": "The slab's 3 methods with dispersion span 0.27 eV, or 14% of r²SCAN+rVV10's value.", "zero_point_term_to_add_eV": {"r²SCAN+rVV10": -0.07}}, {"quantity": "saddle's energy from the gas", "definition": "The energy of the saddle less that of the reactants apart. It's negative where the saddle lies below the gas's level.", "eV": {"r²SCAN+rVV10": 1.61, "HSE06-D3(BJ)": 1.57, "rev-vdW-DF2": 1.5, "RPBE": 1.78}, "agreement": "The slab's 3 methods with dispersion agree on the sign, and span 0.11 eV, or 7% of r²SCAN+rVV10's value. RPBE, without dispersion, has the same sign as r²SCAN+rVV10.", "zero_point_term_to_add_eV": {"r²SCAN+rVV10": -0.04}}, {"quantity": "reverse barrier, with further reactions", "definition": "The energy of the saddle less that of the path's end. It isn't that of the equation as written, since other bonds have changed too (in the path's end, As4–As97 parted).", "eV": {"r²SCAN+rVV10": 0.54, "HSE06-D3(BJ)": 0.56, "rev-vdW-DF2": 0.43, "RPBE": 0.43}, "agreement": "The slab's 3 methods with dispersion span 0.13 eV, or 24% of r²SCAN+rVV10's value.", "zero_point_term_to_add_eV": {"r²SCAN+rVV10": -0.07}}, {"quantity": "largest rise", "definition": "Each method's own largest rise from one state to a later one, between the reactants and the products, among the states that it calculated. In r²SCAN+rVV10 it's from the adsorbed complex to the saddle.", "eV": {"r²SCAN+rVV10": 1.89, "HSE06-D3(BJ)": 2.01, "rev-vdW-DF2": 1.74, "RPBE": 1.78}, "agreement": "The slab's 3 methods with dispersion span 0.27 eV, or 14% of r²SCAN+rVV10's value.", "zero_point_term_to_add_eV": {"r²SCAN+rVV10": -0.07}}, {"quantity": "adsorption energy", "definition": "The energy of the adsorbed complex less that of the reactants apart. It's negative where the gas binds, before it reacts. Only places near the reacting sites were searched.", "eV": {"r²SCAN+rVV10": -0.28, "HSE06-D3(BJ)": -0.44, "rev-vdW-DF2": -0.24, "RPBE": 0.18}, "agreement": "The slab's 3 methods with dispersion agree on the sign, and span 0.20 eV, or 71% of r²SCAN+rVV10's value. RPBE, without dispersion, has the opposite sign to r²SCAN+rVV10.", "zero_point_term_to_add_eV": {"r²SCAN+rVV10": 0.04}}, {"quantity": "reaction energy, with further reactions", "definition": "The energy of the path's end less that of the reactants apart. It's negative where the step releases energy. The product is the minimum in which this path ends, and may not be the lowest. It isn't that of the equation as written, since other bonds have changed too (in the path's end, As4–As97 parted).", "eV": {"r²SCAN+rVV10": 1.07, "HSE06-D3(BJ)": 1.0, "rev-vdW-DF2": 1.07, "RPBE": 1.35}, "agreement": "The slab's 3 methods with dispersion agree on the sign, and span 0.07 eV, or 7% of r²SCAN+rVV10's value. RPBE, without dispersion, has the same sign as r²SCAN+rVV10.", "zero_point_term_to_add_eV": {"r²SCAN+rVV10": 0.04}}, {"quantity": "reaction energy to the lowest product found", "definition": "The same equation's energy, to the lowest product of a separate search over sites and conformers, which was built by rule and relaxed by DFT. No path to that product was calculated. This case's series take this value. Its route or site, before it relaxed: AsH₂ goes to a surface As atom and H to the other. In it As97 is bonded to H104, As4 and As99; As98 is bonded to As6, As103 and As99; As103 is bonded to H106, H105 and As98; H104 is bonded to As97.", "eV": {"r²SCAN+rVV10": -0.36, "HSE06-D3(BJ)": -0.58, "rev-vdW-DF2": -0.29, "RPBE": 0.18}, "agreement": "The slab's 3 methods with dispersion agree on the sign, and span 0.29 eV, or 81% of r²SCAN+rVV10's value. RPBE, without dispersion, has the opposite sign to r²SCAN+rVV10."}], "rate_constants": {"about": "log₁₀ of rates in s⁻¹ over one saddle at one site, by harmonic transition-state theory. Each takes its method's energies, and r²SCAN+rVV10's quantum vibrations of the atoms that the zero-point terms cover, with those under 50 cm⁻¹ raised to that. The spread is that of the methods with dispersion. It isn't the whole error, since tunnelling, other paths, anharmonic motion and the other atoms' entropy are left out. None is given where a barrier is too low for the theory, or from a molecule that the method binds by under 3kT. They haven't been checked against measurements, and aren't rates of growth or etching.", "tables": [{"of": "From the gas over the saddle. It's for a free site and an ideal gas at 1 Torr, and holds while adsorbed molecules mostly desorb again. None is given where they would mostly fill the site.", "rates": [{"celsius": 400, "log10_per_second": {"r²SCAN+rVV10": -8.9, "HSE06-D3(BJ)": -8.5, "rev-vdW-DF2": -8.1, "RPBE": -10.1}, "spread_in_decades": 0.8}, {"celsius": 550, "log10_per_second": {"r²SCAN+rVV10": -6.6, "HSE06-D3(BJ)": -6.3, "rev-vdW-DF2": -5.9, "RPBE": -7.6}, "spread_in_decades": 0.7}, {"celsius": 700, "log10_per_second": {"r²SCAN+rVV10": -4.9, "HSE06-D3(BJ)": -4.7, "rev-vdW-DF2": -4.4, "RPBE": -5.8}, "spread_in_decades": 0.5}]}, {"of": "From the adsorbed complex over the saddle. The molecule can desorb instead, so this doesn't rank gases by how readily they react.", "rates": [{"celsius": 400, "log10_per_second": {"r²SCAN+rVV10": -0.9, "HSE06-D3(BJ)": -1.8, "rev-vdW-DF2": 0.2, "RPBE": null}, "spread_in_decades": 2.0}, {"celsius": 550, "log10_per_second": {"r²SCAN+rVV10": 1.6, "HSE06-D3(BJ)": 0.9, "rev-vdW-DF2": null, "RPBE": null}}, {"celsius": 700, "log10_per_second": {"r²SCAN+rVV10": null, "HSE06-D3(BJ)": 2.7, "rev-vdW-DF2": null, "RPBE": null}}]}]}, "states": {"about": "All of these are r²SCAN+rVV10's, unless a key names another method. An atom's number is its place in the cell, and a bonded neighbour is any atom within about 1.3 times the sum of the covalent radii, which at a saddle can be a mere contact. Energies count from the surface before the step, with any arriving gas far away. An imaginary wavenumber is from DFT's curvature along a direction that the optimiser's model gave, so its size is a lower limit. Stiff vibrations are the harmonic ones above 1300 cm⁻¹, of the atoms around the reacting bonds alone. Bader's charges are left out where their basins were doubtful, and on a slab with covalent bonds between like atoms, where their signs can mislead. Löwdin's are on another scale, and are too positive by the electrons that their orbitals miss, as their mean shows. A slab's gap and edges are those of the whole thin slab at its k-points, surface states and underside included, so they aren't the material's own. Those points omit Γ, so they can overstate even the slab's gap, and serve only to compare states. Where a molecule has no bound empty level, its LUMO is a state of its box. The dipole is the whole cell's, and is positive where its positive end is on top.", "in_order": [{"state": "the surface before the step", "is": "a minimum", "lengths_Å": {"As97–As98": 2.49}, "bonded_neighbours_Å": {"As97": "As4 2.45, As98 2.49, As99 2.50", "As98": "As6 2.45, As99 2.49, As97 2.49"}, "loewdin_charges_e": {"As97": 0.08, "As98": 0.08, "mean of all atoms": 0.03}, "gap_eV": {"r²SCAN+rVV10": 1.37, "HSE06-D3(BJ)": 1.68}, "band_edges_from_the_vacuum_eV": {"r²SCAN+rVV10": {"highest_filled": -5.44, "lowest_empty": -4.07}, "HSE06-D3(BJ)": {"highest_filled": -5.61, "lowest_empty": -3.93}}, "dipole_e_Å": -1.62}, {"state": "the arriving gas", "is": "a molecule of AsH₃", "lengths_Å": {"As103–H104": 1.52}, "stiff_vibrations_per_cm": [2189, 2204, 2204], "bonded_neighbours_Å": {"As103": "H106 1.52, H105 1.52, H104 1.52", "H104": "As103 1.52"}, "loewdin_charges_e": {"As103": 0.09, "H104": 0.03, "mean of all atoms": 0.04}, "homo_lumo_gap_eV": {"r²SCAN+rVV10": 6.79, "HSE06-D3(BJ)": 6.85}}, {"state": "the adsorbed complex", "is": "a minimum off the path, the lowest that was found with the gas whole, which may lie at another site", "energy_eV": -0.28, "lengths_Å": {"As103–H104": 1.52, "As103–As101": 3.59, "As103–As5": 3.59}, "stiff_vibrations_per_cm": [2164, 2186, 2193], "bonded_neighbours_Å": {"As5": "In15 2.60, In17 2.61, In19 2.61", "As101": "As9 2.45, As102 2.49, As100 2.49", "As103": "H105 1.52, H104 1.52, H106 1.52", "H104": "As103 1.52"}, "loewdin_charges_e": {"As5": -0.27, "As101": 0.08, "As103": 0.09, "H104": 0.02, "mean of all atoms": 0.03}, "gap_eV": {"r²SCAN+rVV10": 1.37, "HSE06-D3(BJ)": 1.68}, "dipole_e_Å": -1.59}, {"state": "the path's start", "is": "a minimum", "energy_eV": -0.11, "lengths_Å": {"As103–As97": 3.97, "H104–As98": 3.38, "As103–H104": 1.52, "As97–As98": 2.49}}, {"state": "the saddle", "is": "a saddle", "energy_eV": 1.61, "lengths_Å": {"As103–As97": 2.93, "H104–As98": 1.53, "As103–H104": 2.5, "As97–As98": 2.46}, "angles_deg": {"H104–As103–As97": 69, "As98–As97–As103": 77, "As103–H104–As98": 110, "As97–As98–H104": 99}, "imaginary_wavenumber_per_cm": 399, "stiff_vibrations_per_cm": [2019, 2130, 2158], "bonded_neighbours_Å": {"As97": "As98 2.46, As99 2.52, As4 2.59, As103 2.93", "As98": "H104 1.53, As97 2.46, As99 2.47, As6 2.50", "As103": "H105 1.52, H106 1.53, As97 2.93", "H104": "As98 1.53"}, "loewdin_charges_e": {"As97": 0.15, "As98": 0.27, "As103": -0.07, "H104": 0.08, "mean of all atoms": 0.03}, "gap_eV": {"r²SCAN+rVV10": 1.02, "HSE06-D3(BJ)": 1.24}, "dipole_e_Å": -1.64}, {"state": "the path's end", "is": "a minimum", "energy_eV": 1.07, "lengths_Å": {"As103–As97": 2.49, "H104–As98": 1.51, "As103–H104": 3.38, "As97–As98": 2.43}, "stiff_vibrations_per_cm": [2154, 2174, 2187], "bonded_neighbours_Å": {"As97": "As98 2.43, As103 2.49, As99 2.53", "As98": "H104 1.51, As6 2.40, As97 2.43, As99 2.45", "As103": "H105 1.52, H106 1.52, As97 2.49", "H104": "As98 1.51"}, "loewdin_charges_e": {"As97": 0.14, "As98": 0.33, "As103": 0.1, "H104": 0.06, "mean of all atoms": 0.03}, "gap_eV": {"r²SCAN+rVV10": 1.34, "HSE06-D3(BJ)": 1.68}, "dipole_e_Å": -1.17, "other_bonds_since_the_reactants": "As4–As97 parted"}]}, "structures": {"about": "Positions in Å of the reacting groups and the atoms that hold them, with the vacuum along +z. The slab is periodic in its plane, so two bonded atoms may be printed a cell apart. The minima and saddles are r²SCAN+rVV10's.", "the path's start": "As4 8.76 2.27 16.89; As6 12.29 4.30 16.89; As97 9.22 3.06 19.16; As98 11.38 4.31 19.16; As99 9.22 5.56 19.16; As103 9.66 4.30 22.90; H104 11.12 4.14 22.52; H105 9.73 3.13 23.85; H106 10.01 5.28 24.01", "the saddle": "As4 8.73 2.25 17.03; As6 12.37 4.31 16.85; As97 9.00 3.19 19.43; As98 11.15 4.30 19.03; As99 9.13 5.70 19.26; As103 9.72 4.23 22.07; H104 11.65 4.39 20.48; H105 10.75 3.14 22.37; H106 10.74 5.34 22.30", "the path's end": "As4 8.70 2.12 17.35; As6 12.36 4.33 16.77; As97 9.50 4.08 20.04; As98 11.51 4.89 18.93; As99 9.61 6.44 19.14; As103 10.08 4.97 22.29; H104 12.52 5.29 19.97; H105 11.20 3.96 22.49; H106 11.05 6.04 21.82"}, "notes_on_the_results": {"doubts": ["By the path's end, As4–As97 parted too. The equation doesn't show that, and the energies include it."]}, "run_times": ["relaxations with the learned potential PET-MAD and D3(BJ) (102 atoms): 26 s on 8 vCPUs (AMD EPYC).", "search for the step's paths with the learned potential PET-MAD and D3(BJ) (106 atoms): 4,462 s on 16 vCPUs (AMD EPYC).", "r²SCAN+rVV10 relaxation in our DFT code, with the learned potential PET-MAD choosing the steps, 11 runs (102 to 106 atoms): 94 to 540 s each on 16 vCPUs (AMD EPYC, Intel Xeon).", "r²SCAN+rVV10 single point in our DFT code, with a search for lower electronic states, 14 runs (102 to 106 atoms): 210 to 978 s each on 16 vCPUs (AMD EPYC, AMD EPYC 9755, Intel Xeon, Intel Xeon 6975P-C).", "r²SCAN+rVV10 relaxation of a molecule in our DFT code, with the learned potential PET-MAD choosing the steps (4 atoms): 14 s on 8 vCPUs (AMD EPYC).", "r²SCAN+rVV10 single point of a molecule in our DFT code, with a search for lower electronic states (4 atoms): 15 s on 8 vCPUs (AMD EPYC).", "r²SCAN+rVV10 search for saddles and their ends in our DFT code, with the learned potential PET-MAD choosing the steps (106 atoms): 3,335 s on 16 vCPUs (AMD EPYC).", "search for the lowest product with the learned potential PET-MAD and D3(BJ) (106 atoms): 267 s on 16 vCPUs (Intel Xeon).", "rev-vdW-DF2 single point in our DFT code, with a search for lower electronic states, 2 runs (102 to 106 atoms): 129 to 159 s each on 16 vCPUs (AMD EPYC).", "RPBE single point in our DFT code, with a search for lower electronic states, 2 runs (102 to 106 atoms): 130 to 224 s each on 16 vCPUs (AMD EPYC, Intel Xeon 6975P-C).", "HSE06-D3(BJ) single point in our DFT code, with a search for lower electronic states (106 atoms): 53 s on one H100.", "ωB97M-V single point in our DFT code, with a search for lower electronic states (106 atoms): 153 s on one H100.", "rev-vdW-DF2 single point of a molecule in our DFT code, with a search for lower electronic states (4 atoms): 11 s on 8 vCPUs (AMD EPYC).", "RPBE single point of a molecule in our DFT code, with a search for lower electronic states (4 atoms): 7 s on 8 vCPUs (AMD EPYC).", "HSE06-D3(BJ) single point of a molecule in our DFT code, with a search for lower electronic states (4 atoms): 12 s on 8 vCPUs (AMD EPYC).", "HSE06-D3(BJ) single point in our DFT code, with a search for lower electronic states (102 atoms): 40 s on one H200.", "rev-vdW-DF2 single points on 3 structures in our DFT code, with a search for lower electronic states (106 atoms): 448 s on 16 vCPUs (AMD EPYC).", "RPBE single points on 3 structures in our DFT code, with a search for lower electronic states (106 atoms): 624 s on 16 vCPUs (Intel Xeon).", "HSE06-D3(BJ) single points on 3 structures in our DFT code, with a search for lower electronic states (106 atoms): 120 s on one H100.", "r²SCAN+rVV10 force constants by finite differences in our DFT code, 4 runs (102 to 106 atoms): 700 to 1,660 s each on 16 vCPUs (AMD EPYC).", "r²SCAN+rVV10 force constants by finite differences in our DFT code (4 atoms): 38 s on 8 vCPUs (AMD EPYC)."]}